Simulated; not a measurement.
{"formula": "GeSe2", "space_group": "I-42d", "property": "point defect", "of": {"defect": "Se on Ge's site"}, "method": {"name": "DD-RSH-CAM supercell at one k-point, with the atoms relaxed from where r²SCAN+rVV10 left them after a search in PBEsol, and corrected for its size, with r²SCAN+rVV10's changes of energy in a larger supercell of 96 atoms", "program": "VASP 6.6.1, with our DFT code for the band gap and the permittivities, and pydefect 0.10.1 for the correction", "known_error": "This sort of defect wasn't checked systematically, but donors' levels deeper than 0.1 eV were 0.4 eV from measured ones on average, and anion vacancies' 0.2 eV; those tests had no larger supercell and no relaxation in the hybrid."}, "notes": ["Charges from +2 to −2 were calculated, in a supercell of 48 atoms whose images lie 11.6 Å apart. There, at one mean-value k-point, away from Γ, VASP relaxed 13 defect structures with PBEsol, and then, with r²SCAN+rVV10, the best at each charge that the defect held. A relaxation stops, often at its first step in the second functional, once it is predicted to gain under 4 meV more in the first or 8 meV in the second, and that gain is counted. One that runs out of steps may have up to 50 meV left. The size correction (after Kumagai and Oba) uses a static permittivity of 9.4 to 10.5 by axis.", "Only the nearest neighbours are listed, so longer bonds may be left out.", "The remaining notes are on the crystal's structure and ground state.", "The gap in r²SCAN+rVV10 is typically 20 to 30% too narrow, by our tests."], "structure": {"cell": {"a": 5.796, "c": 9.631}, "sites": [["Ge", "4a", 0, 0, 0], ["Se", "8d", 0.2475, 0.25, 0.125]], "relaxed_in": "r²SCAN+rVV10", "starting_structure": "a calculated one from the Materials Project"}, "values": {"host_band_gap_eV": 3.0, "stable_charges": [2, 0, -1, -2], "transition_levels": [{"charges": "+2/0", "above_valence_band_eV": 0.96, "below_conduction_band_eV": 2.03}, {"charges": "0/-1", "above_valence_band_eV": 1.83, "below_conduction_band_eV": 1.17}, {"charges": "-1/-2", "above_valence_band_eV": 2.22, "below_conduction_band_eV": 0.78}]}, "ground_state": {"method": "r²SCAN+rVV10", "program": "our DFT code", "energy_above_hull_meV_per_atom": 0, "magnetic_order": "none"}, "notes_on_the_results": {"notes": ["VASP then relaxed the perfect cell and five of the defect's structures in DD-RSH-CAM, on the same lattice but without dispersion forces. The perfect cell's atoms moved by up to 0.05 Å, which gained 0.39 eV, and the defect's structures were given the same moves beforehand. The valence-band top is the perfect cell's highest level, moved by r²SCAN's step from its k-point to the true top. The gap of 3.00 eV is DD-RSH-CAM's by our DFT code on r²SCAN's structure, plus the 0.25 eV by which relaxing widened it at the cell's k-point. DD-RSH-CAM's share of exact exchange falls from 100% at short range to 14% at long range, which is the inverse of the crystal's electronic permittivity, and is half way between at 0.4 Å.", "With r²SCAN+rVV10, VASP also relaxed the states that are stable or nearly so in a larger supercell, of 96 atoms whose images lie 15.1 Å apart, and corrected them likewise. That changed their energies by −0.13 eV at +2, 0.00 eV at +1, −0.05 eV at 0, −0.04 eV at −1 and −0.07 eV at −2. DD-RSH-CAM wasn't run in that cell, and its energies at those charges are given the same changes.", "As the Fermi level rises through the gap, the defect's charge goes from +2 to 0, then −1, then −2. (+2/0) lies 0.96 eV above the valence-band top and 2.03 eV below the conduction-band bottom. It takes more than one electron at once (negative U), and there the charge +1 lies 0.22 eV higher. (0/−1) lies 1.83 eV above the valence-band top and 1.17 eV below the conduction-band bottom. (−1/−2) lies 2.22 eV above the valence-band top and 0.78 eV below the conduction-band bottom.", "Counting from the valence-band top, the study from r²SCAN+rVV10's energies, in HSE06's gap of 2.4 eV, has (+2/0) at 0.45 eV; (0/−1) at 1.47 eV; (−1/−2) at 1.84 eV. That puts (+2/0) 1.92 eV, (0/−1) 0.90 eV and (−1/−2) 0.53 eV below HSE06's conduction-band bottom.", "At a charge of +2, it has 2 Se at 2.32 Å, where Ge had 4 Se at 2.34 Å, and 2 Se atoms have moved 0.8 to 0.9 Å away from the defect's site. At a charge of 0, it has 4 Se at 2.38 to 2.66 Å, where Ge had 4 Se at 2.34 Å, and lies 0.3 Å off the site. At a charge of −1, with one unpaired electron and 86% of the atoms' spin on two Se, it has 3 Se at 2.38 to 2.66 Å, where Ge had 4 Se at 2.34 Å, and lies 0.6 Å off the site. At a charge of −2, it has 3 Se at 2.37 to 2.76 Å, where Ge had 4 Se at 2.34 Å, and lies 0.6 Å off the site.", "The defect's own relaxation in DD-RSH-CAM gained 0.11 eV at +2, 0.11 eV at +1, 0.02 eV at 0, 0.04 eV at −1 and 0.07 eV at −2.", "The following capture's numbers are only for information, and aren't settled, since one of its two states isn't counted as stable. At a charge of +2 the defect can capture an electron from the conduction-band bottom, which frees 1.82 eV. The atoms then move, by 14.5 amu^½ Å in mass-weighted distance, and give 0.91 eV to phonons, so the emission peaks at 0.91 eV. By the forces that set off that motion, the phonons' mean energy is 14 meV, and so the Huang–Rhys factor is 66. That makes the band 0.26 eV wide at half its height in the cold, and 0.52 eV at 300 K. The two states' parabolas cross 0.22 eV up, which is the classical barrier to capture without light. Any error in DD-RSH-CAM's gap passes into these energies. This capture is at the level (+2/+1), 1.18 eV above the valence-band top and 1.82 eV below the conduction-band bottom. That isn't among the levels above, since the state at a charge of +1 misses being stable by 0.22 eV where it comes nearest. In that state, with one unpaired electron and 54% of the atoms' spin on one Se, it has 3 Se at 2.36 Å, where Ge had 4 Se at 2.34 Å."]}, "run_times": {"this_property": ["Our DFT code, r²SCAN DFPT permittivity and Born charges with their ground state (6 atoms, 5×5×5 k-mesh, 5×5×5 k-mesh for the density and further k-points of its own for the field's response): 29 s on 4 vCPUs (Intel Xeon 6975P-C).", "Our DFT code, RPA@r²SCAN dielectric matrix at one q-point with its ground state (6 atoms, 4 k-points, 675 empty bands, 150 eV screening cutoff): 9 s on 16 vCPUs (AMD EPYC).", "Our DFT code, DD-RSH-CAM single point (6 atoms, 75 k-points): 24 s on 16 vCPUs (AMD EPYC).", "Our DFT code, DD-RSH-CAM's screened stand-in single point with band energies (6 atoms, 75 k-points, bands at 8 k-points): 59 s on 16 vCPUs (AMD EPYC).", "Our DFT code, r²SCAN single point, 2 runs (6 atoms): 5 s (75 k-points) and 11 s (245 k-points) on 4 vCPUs (Intel Xeon 6975P-C).", "Our DFT code, r²SCAN single point with band energies, 3 runs (6 atoms): from 4 s (5×5×5 k-mesh, bands at 4 k-points) to 8 s (75 k-points, bands at 29 k-points) on 4 vCPUs, summing to 18 s.", "Our DFT code, HSE06 single point with band energies (6 atoms, 75 k-points, bands at 8 k-points): 40 s on 16 vCPUs (AMD EPYC).", "Our DFT code, r²SCAN DFPT Γ-point phonons, permittivity and Born charges with their ground state (6 atoms, 5×5×5 k-mesh, 5×5×5 k-mesh for the density and further k-points of its own for the field's response): 64 s on 4 vCPUs (Intel Xeon 6975P-C).", "pydefect, finite-size charge corrections, 24 runs: 2 to 3 s each on 4 vCPUs, summing to 50 s.", "Its runs, timed or not, include those on the perfect crystal, and the semilocal search for the defect's structures."]}}